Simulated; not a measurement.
{"formula": "GeAsP", "space_group": "P1", "property": "orbital make-up of the electronic states", "method": {"name": "r²SCAN+rVV10, with Löwdin's projections of the states", "program": "our DFT code", "known_error": "In our tests on 61 crystals, our DFT code and VASP agreed within 0.05 eV on a centre and 1 point on a share nine times in ten, but another choice of orbitals often changes a share by 10 to 60% of itself, and typically moves a centre by 0.1 eV, or by 0.3 for an early metal's d and 0.7 for a metal's p."}, "notes": ["Our DFT code projects the states on free atoms' orbitals, made orthogonal by Löwdin's method, and our own script averages over energy, so counts and shares are approximate.", "A shell's centre is the mean energy of the middle 80% of its filled states, over all its element's atoms, and its marks are the means around their 10% and 90% points. Its count includes its share of the bonds, so a formally empty shell has one too.", "Energies are from the valence-band top, and states are counted down to −17 eV. A shell may have gaps between its marks, so its centre is a mean and needn't be a level. Weight in a distant band can pull a mark far out, and the centre too.", "The shares of the highest filled and the lowest empty state are means over any states that are degenerate with them. Those within 0.3 eV can differ, since a flatter band nearby can outweigh that state.", "The rest of the states lies in shells that aren't named, such as most elements' outer s, or in no orbital, as between the atoms."], "caution": "The crystal's structure or ground state is in some doubt; see the notes after the results.", "values": {"filled_shells": {"Ge 4s": {"electrons_per_atom": 1.5, "centre_eV": -8.32, "lower_mark_eV": -12.6, "upper_mark_eV": -2.4}, "Ge 4p": {"electrons_per_atom": 2.5, "centre_eV": -3.96, "lower_mark_eV": -10.7, "upper_mark_eV": -1.0}, "As 4s": {"electrons_per_atom": 1.7, "centre_eV": -10.89, "lower_mark_eV": -14.3, "upper_mark_eV": -4.0}, "As 4p": {"electrons_per_atom": 3.2, "centre_eV": -3.85, "lower_mark_eV": -9.1, "upper_mark_eV": -1.2}, "P 3p": {"electrons_per_atom": 3.4, "centre_eV": -4.39, "lower_mark_eV": -10.0, "upper_mark_eV": -1.4}}, "shares_within_0.3_eV_of_the_valence_band_top_percent": {"As 4p": 34, "Ge 4p": 32, "P 3p": 17, "Ge 4s": 8, "As 4s": 3, "the rest": 6}, "shares_within_0.3_eV_of_the_conduction_band_bottom_percent": {"As 4p": 39, "Ge 4p": 18, "P 3p": 17, "As 4s": 10, "Ge 4s": 3, "the rest": 13}, "shares_of_the_highest_filled_state_percent": {"As 4p": 36, "Ge 4p": 31, "P 3p": 18, "Ge 4s": 8, "As 4s": 2, "the rest": 4}, "shares_of_the_lowest_empty_state_percent": {"As 4p": 40, "Ge 4p": 17, "P 3p": 15, "As 4s": 11, "Ge 4s": 4, "the rest": 13}}, "structure": {"cell": {"a": 5.039, "b": 5.047, "c": 5.264, "alpha": 89.6, "beta": 89.55, "gamma": 89.56}, "sites": [["Ge", "1a", 0, 0, 0], ["Ge", "1a", 0.1614, 0.3398, 0.3006], ["As", "1a", 0.3354, 0.8219, 0.7036], ["As", "1a", 0.6682, 0.1746, 0.7043], ["P", "1a", 0.4981, 0.4974, 0.9907], ["P", "1a", 0.8096, 0.6591, 0.2355]], "relaxed_in": "r²SCAN+rVV10", "starting_structure": "a calculated one from the Alexandria database"}, "ground_state": {"method": "r²SCAN+rVV10", "program": "our DFT code", "energy_above_hull_meV_per_atom": 97, "magnetic_order": "none"}, "notes_on_the_results": {"notes": ["The remaining notes are on the crystal's structure and ground state.", "In r²SCAN+rVV10, a gap as narrow as this crystal's is often half the real one, or less."]}, "run_times": {"this_property": ["Our DFT code, r²SCAN+rVV10 single point with density of states (6 atoms, 6×6×6 k-mesh, 11×11×11 k-mesh for the density of states): 64 s on 16 vCPUs (Intel Xeon)."]}}